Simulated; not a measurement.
{"formula": "MoRu3Ga2", "space_group": "P4/mmm", "property": "Bader charges", "method": {"name": "r²SCAN, with Bader's analysis of the density", "program": "our DFT code", "known_error": "In our tests on over 100 crystals, our DFT code's and VASP's mean charges of an element differed by 0.01 e in the median, and by about 0.3 e at most, in perchlorates, where our DFT code's match a calculation with all the electrons."}, "notes": ["A Bader charge is not an oxidation state: in a salt it's usually smaller, and in an alloy it also counts how the atoms share the space.", "Our own script averages the atoms' charges, and gives any maximum of the density on a bond between two like atoms of a non-metal or metalloid to those atoms.", "Electrons between the atoms, as in an electride, count as an atom's unless the density has a maximum there."], "values": {"mean_charges_e": {"Mo": 0.76, "Ru": -0.61, "Ga": 0.53}, "mean_basin_volumes_Å3": {"Mo": 13.1, "Ru": 16.1, "Ga": 10.9}}, "structure": {"cell": {"a": 3.009, "c": 9.193}, "sites": [["Mo", "1a", 0, 0, 0], ["Ru", "1d", 0.5, 0.5, 0.5], ["Ru", "2h", 0.5, 0.5, 0.1726], ["Ga", "2g", 0, 0, 0.3415]], "relaxed_in": "r²SCAN", "starting_structure": "a calculated one from the Alexandria database"}, "ground_state": {"method": "r²SCAN", "program": "our DFT code", "energy_above_hull_meV_per_atom": 56, "magnetic_order": "none"}, "run_times": {"this_property": ["Our DFT code, r²SCAN single point with Bader charges (6 atoms, 1,024 k-points): 17 s on 4 vCPUs (AMD EPYC)."]}}